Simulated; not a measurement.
{"formula": "Sr3ZnPtO6", "space_group": "R-3c", "property": "point defect", "of": {"defect": "N on O's site"}, "method": {"name": "DD-RSH-CAM supercell at one k-point, with the atoms held where r²SCAN left them after a search in PBEsol, and corrected for its size", "program": "VASP 6.6.1, with our DFT code for the band gap and the permittivities, and pydefect 0.10.1 for the correction", "known_error": "Four deep acceptors' levels were 0.4 to 1.2 eV deeper than measured."}, "notes": ["Charges from +1 to −1 were calculated, in a supercell of 66 atoms whose images lie 9.6 Å apart. There, at one mean-value k-point, away from Γ, VASP relaxed ten defect structures with PBEsol, and then, with r²SCAN, the best at each charge that the defect held. A relaxation stops, often at its first step in the second functional, once it is predicted to gain under 4 meV more in the first or 8 meV in the second, and that gain is counted. One that runs out of steps may have up to 50 meV left. The size correction (after Kumagai and Oba) uses a static permittivity of 12.9 to 13.5 by axis.", "Each charge's spin was chosen at a k-point that splits degenerate levels, and in PBEsol unless another came close there, so a higher one may be the true one. Only the nearest neighbours are listed, so longer bonds may be left out.", "The remaining notes are on the crystal's structure and ground state.", "In our tests on compounds of Rh, Ir, Pd, Pt or Au with oxygen or a halogen, the gap in r²SCAN was typically 30 to 50% narrower than HSE06's, which may itself be too wide."], "caution": "Some of these results are doubtful; see the notes after them.", "structure": {"cell": {"a": 9.602, "c": 11.245}, "sites": [["Sr", "18e", 0.3644, 0, 0.25], ["Zn", "6a", 0, 0, 0.25], ["Pt", "6b", 0, 0, 0], ["O", "36f", 0.0202, 0.1727, 0.3861]], "relaxed_in": "r²SCAN", "starting_structure": "a measured one from the Crystallography Open Database"}, "values": {"host_band_gap_eV": 5.67, "stable_charges": [1, 0, -1], "transition_levels": [{"charges": "+1/0", "above_valence_band_eV": 1.52, "below_conduction_band_eV": 4.15}, {"charges": "0/-1", "above_valence_band_eV": 2.9, "below_conduction_band_eV": 2.78}]}, "ground_state": {"method": "r²SCAN", "program": "our DFT code", "energy_above_hull_meV_per_atom": 0, "magnetic_order": "none"}, "notes_on_the_results": {"notes": ["VASP then ran DD-RSH-CAM on three of the defect's structures and on the perfect cell, with the atoms held. Those are the states that were stable in r²SCAN or might become so, and the hybrid hasn't tested any other charge. The valence-band top is the perfect cell's highest level, moved by r²SCAN's step from its k-point to the true top, and the gap of 5.7 eV is DD-RSH-CAM's by our DFT code. These values leave out spin–orbit coupling, which narrows the ground state's gap by 0.07 eV. DD-RSH-CAM's share of exact exchange falls from 100% at short range to 23% at long range, which is the inverse of the crystal's electronic permittivity, and is half way between at 0.3 Å. Where a band edge is made of d levels whose shell isn't full, DD-RSH-CAM's gap can be far too wide: by 1 to 3 eV in the monoxides from MnO to NiO (Liu et al., 2020, J. Phys.: Condens. Matter 32, 015502). In our tests it is 0.7 eV too wide in TiO₂, whose shell is empty, and in LiCoO₂, whose cobalt has no moment, it is 6.5 eV where HSE06 gives 4.2.", "As the Fermi level rises through the gap, the defect's charge goes from +1 to 0, then −1. (+1/0) lies 1.52 eV above the valence-band top and 4.15 eV below the conduction-band bottom. (0/−1) lies 2.90 eV above the valence-band top and 2.78 eV below the conduction-band bottom.", "Counting from the valence-band top, the study from r²SCAN's energies, in HSE06's gap of 4.4 eV, has (+1/0) at 0.91 eV; (0/−1) at 1.85 eV. That puts (+1/0) 3.48 eV and (0/−1) 2.54 eV below HSE06's conduction-band bottom.", "At a charge of −1, it has 1 Zn at 1.98 Å, 1 Pt at 2.04 Å and 4 Sr at 2.45 to 2.72 Å, where O had 1 Pt at 2.03 Å, 1 Zn at 2.19 Å and 4 Sr at 2.47 to 2.71 Å. At a charge of 0, with one unpaired electron and 81% of the atoms' spin on one N, it has 1 Pt at 1.96 Å, 1 Zn at 2.05 Å and 4 Sr at 2.60 to 2.81 Å, where O had 1 Pt at 2.03 Å, 1 Zn at 2.19 Å and 4 Sr at 2.47 to 2.71 Å. At a charge of +1, with two unpaired electrons and 69% of the atoms' spin on one N, it has 1 Pt at 1.89 Å, 1 Zn at 2.18 Å and 4 Sr at 2.63 to 2.83 Å, where O had 1 Pt at 2.03 Å, 1 Zn at 2.19 Å and 4 Sr at 2.47 to 2.71 Å.", "At a charge of +1, DD-RSH-CAM leaves a force of 1.2 eV/Å, net of any in the perfect cell, on an atom, so that state might gain up to some tenths of an eV by relaxing."]}, "run_times": {"this_property": ["Our DFT code, r²SCAN DFPT permittivity and Born charges with their ground state (22 atoms, 32 k-points, further k-points of its own for the field's response): 13 s on 16 vCPUs (AMD EPYC).", "Our DFT code, RPA@r²SCAN dielectric matrix at one q-point with its ground state (22 atoms, 4 k-points, 1,248 empty bands, 150 eV screening cutoff): 49 s on 16 vCPUs (Intel Xeon).", "Our DFT code, DD-RSH-CAM single point (22 atoms, 3×3×3 k-mesh): 56 s on 16 vCPUs (Intel Xeon).", "Our DFT code, DD-RSH-CAM's screened stand-in single point with band energies (22 atoms, 3×3×3 k-mesh, bands at 2 k-points): 65 s on 16 vCPUs (Intel Xeon).", "Our DFT code, r²SCAN single point (22 atoms, 32 k-points): 11 s on 4 vCPUs (Intel Xeon).", "Our DFT code, HSE06 single point with band energies (22 atoms, 3×3×3 k-mesh, bands at 2 k-points): 35 s on 16 vCPUs (AMD EPYC).", "Our DFT code, r²SCAN single point with band energies (22 atoms, 80 k-points, bands at 4 k-points): 19 s on 4 vCPUs (Intel Xeon).", "Our DFT code, r²SCAN DFPT Γ-point phonons, permittivity and Born charges with their ground state (22 atoms, 32 k-points, further k-points of its own for the field's response): 57 s on 16 vCPUs (Intel Xeon).", "pydefect, finite-size charge corrections, 11 runs: 1 to 3 s each on 4 vCPUs (AMD EPYC), summing to 23 s.", "Its runs, timed or not, include those on the perfect crystal, and the semilocal search for the defect's structures."]}}